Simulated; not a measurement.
{"formula": "Li3PmSc2S6", "space_group": "C2/m", "property": "refractive index and optical absorption", "method": {"name": "r²SCAN by independent particles, moved to HSE06's gap, without excitons, local fields, phonons or spin–orbit coupling", "program": "our DFT code", "known_error": "We have no test with 4f electrons held in the core, and in our tests on 54 other crystals with direct gaps over 1.2 eV, it missed the refractive index measured below the gap by 3% on average."}, "notes": ["The 4f electrons of Pm are held in the core, so every transition from or to them is missing, and the real crystal can absorb light below these onsets.", "The onsets share the error of HSE06's gap. In our tests on six semiconductors with 4f electrons in the core, HSE06's gap was narrower than the measured one, mostly an edge of absorption, by 0.35 eV on average and by up to 0.6.", "Coordinates of k are in the reciprocal axes of the conventional cell.", "The remaining notes are on the crystal's structure and ground state.", "Pm is calculated as trivalent, with its 4f electrons held in the core, so their moment and levels are left out. Its PAW file is pslibrary's, regenerated with an added f projector that was set by agreement with VASP.", "The gap in r²SCAN is usually too narrow, but the 4f levels that are left out, above all Pr's and Tb's, can really lie inside a wide gap, and make the real one narrower still."], "structure": {"cell": {"a": 6.598, "b": 11.44, "c": 6.505, "beta": 109.63}, "sites": [["Li", "2a", 0, 0, 0], ["Li", "4g", 0, 0.3288, 0], ["Pm", "2d", 0, 0.5, 0.5], ["Sc", "4h", 0, 0.1666, 0.5], ["S", "4i", 0.2276, 0, 0.746], ["S", "8j", 0.2426, 0.1769, 0.257]], "relaxed_in": "r²SCAN", "starting_structure": "a calculated one from the Alexandria database"}, "values": {"refractive_index_at_long_wavelengths": 2.42, "electronic_permittivity": 5.84, "refractive_index_at_589_nm": 2.57, "refractive_index_at_589_nm_by_polarisation": {"perpendicular to the ab plane": 2.46, "along b": 2.63, "along a": 2.63}, "birefringence_at_long_wavelengths": 0.131, "birefringence_at_589_nm": 0.172, "abbe_number": 12, "onset_of_direct_absorption_at_1_per_μm_eV": 3.5, "onset_above_band_gap_eV": 0.89, "onset_of_direct_absorption_at_10_per_μm_eV": 3.69, "direct_absorption_at_589_nm_per_μm": 0, "efficiency_of_an_ideal_solar_cell_0.5_μm_thick_by_direct_absorption_percent": 1.2}, "ground_state": {"method": "r²SCAN", "program": "our DFT code", "energy_above_hull_meV_per_atom": 18, "magnetic_order_without_4f_moments": "none"}, "notes_on_the_results": {"notes": ["Every transition is moved up by 0.65 eV, which makes the least direct gap 3.12 eV, as in HSE06. The band gap in HSE06 is 2.62 eV, and without phonons nothing is absorbed between the two.", "The transition across r²SCAN's least direct gap, at a point near k = (0.03, 0.76, −0.03), is weak: its Kane energy 2|p|²/m is 0.01 eV, as a mean over polarisations. The first transition at that point whose mean Kane energy is 1 eV or more lies 1.52 eV higher.", "Direct absorption that is under 1 per μm, but can still matter in a thick piece, begins at the least direct gap of 3.12 eV.", "Some polarisation reaches 1 per μm at 3.43 eV, and at 3.56 eV all of them do, a spread of 0.13 eV. The first polarisation lies at 3° from c and the last at 9° from a, 76° apart.", "Up to 10 eV, the mean ε₂, smoothed by 0.1 eV, has peaks of 11 at 4.0 eV, 9.6 at 6.0 eV and 6.7 at 8.3 eV.", "Sunlight (AM1.5G) offers 4.9 mA/cm² above the band gap of 2.62 eV, of which a film 500 nm thick on a mirror, with no reflection at its front, absorbs 0.6 by direct transitions. With only the radiative loss of a perfect absorber with that gap, a film's efficiency would be 1.2%. With so indirect a gap a real film also absorbs with a phonon's help, as silicon does, and could be far more efficient."]}, "run_times": {"this_property": ["Our DFT code, HSE06 single point with band energies (12 atoms, 36 k-points, bands at 4 k-points): 53 s on 16 vCPUs (Intel Xeon).", "Our DFT code, r²SCAN single point with independent-particle optics (12 atoms, 80 k-points, 100 bands, k·p interpolation between the k-points): 90 s on 4 vCPUs (Intel Xeon).", "Our DFT code, r²SCAN single point with independent-particle optics (12 atoms, 80 k-points, 1 k-point for the optics, 35 empty bands): 24 s on 4 vCPUs (Intel Xeon).", "Together these used 22 vCPU-minutes."]}}